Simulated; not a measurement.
{"formula": "CsLaTiS4", "space_group": "P2_1/m", "property": "effective masses", "method": {"name": "r²SCAN+rVV10 without spin–orbit coupling or phonons, as the bare bands' conductivity masses, averaged over each edge's carriers at 300 K", "program": "The DFT code and BoltzTraP2 26.3.1", "known_error": "In our tests against HSE06 with spin–orbit coupling, r²SCAN's mean masses were 8% off for the electrons of 12 semiconductors and 13% off for the holes of nine, which were mostly too light."}, "notes": ["A carrier's mass is the harmonic mean over directions.", "The distance to the next band is the least at one k-point, among the states within 0.1 eV of the edge.", "Coordinates of k are in the reciprocal axes of the conventional cell.", "The remaining notes are on the crystal's structure and ground state.", "The gap in r²SCAN+rVV10 is typically 20 to 30% too narrow, by our tests."], "caution": "Some of these results are doubtful; see the notes after them.", "structure": {"cell": {"a": 6.813, "b": 6.76, "c": 9.457, "beta": 108.88}, "sites": [["Cs", "2e", 0.2232, 0.25, 0.4372], ["La", "2e", 0.2716, 0.25, 0.9521], ["Ti", "2e", 0.7121, 0.25, 0.8255], ["S", "2e", 0.915, 0.25, 0.0637], ["S", "2e", 0.9146, 0.25, 0.6803], ["S", "4f", 0.5107, 0.0058, 0.2064]], "relaxed_in": "r²SCAN+rVV10", "starting_structure": "a calculated one from the Alexandria database"}, "values": {"electron_mass_mₑ": 2.9, "electron_masses_by_direction_mₑ": {"along b": 1.3, "at 12° from c": 5.7, "at 12° from the normal to the bc plane": 9.6}, "electron_density_of_states_mass_mₑ": 4.6, "effective_density_of_conduction_states_at_300_K_per_cm3": 2.5e+20, "conduction_bottom_at": "near k = (0.26, 0, −0.01)", "distance_to_the_next_conduction_band_eV": 0.07, "hole_mass_mₑ": 1.5, "hole_masses_by_direction_mₑ": {"along b": 0.65, "along a": 2.8, "normal to the ab plane": 12}, "hole_density_of_states_mass_mₑ": 3.2, "effective_density_of_valence_states_at_300_K_per_cm3": 1.4e+20, "valence_top_at": "near k = (0.32, 0, 0.27)", "distance_to_the_next_valence_band_eV": 0.01}, "ground_state": {"method": "r²SCAN+rVV10", "program": "dft", "energy_above_hull_meV_per_atom": 9, "magnetic_order": "none"}, "notes_on_the_results": {"notes": ["HSE06 puts the conduction bottom at zone-boundary point k = (0.5, 0, 0), so the electrons' masses may differ from these."]}, "run_times": {"this_property": ["r²SCAN+rVV10 single point with band energies, 5 runs (14 atoms, 24 k-points): from 9 s (bands at 251 k-points) to 36 s (bands at 250 k-points) on 16 vCPUs, summing to 98 s.", "r²SCAN+rVV10 single point with band energies (14 atoms, 24 k-points, bands at 2 k-points): 14 s on 4 vCPUs (Intel Xeon).", "BoltzTraP2, band interpolation and Boltzmann transport (14 atoms, 10 bands, 517 irreducible k-points): 6 s on 4 vCPUs (Intel Xeon).", "Together these used 27 vCPU-minutes."]}}